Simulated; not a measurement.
{"series": "Core levels after adsorption of MoCl5 on hydroxylated SiO₂", "what_changes": "its form and face", "about": "These values are gathered from the members' own records, and the series may have further members that aren't given here. A pair of members is compared in the methods that have both. The methods disagree on it if two put it in opposite orders, each by more than any stated margin, and it's otherwise too close to tell if one is within that margin. Signs are counted likewise. A percentage is null where the mean size is within the margin. Agreement between methods doesn't show that they're right.", "quantities": [{"quantity": "Mo 3d5/2 binding energy from the clean face's vacuum level, in eV", "methods_and_checks": ["Plane-wave PAW DFT in VASP 6.6.1, as the difference of total energies with and without a core hole, corrected on a surface for the hole's periodic images. Each functional takes the same structure, which r²SCAN+rVV10 in our DFT code relaxed, mostly from a learned potential's proposal. Each element's binding energies are tied to one measured line, so the functionals' agreement on their size shows little, and it's their changes between members that test them. The runs have a frozen core, and on our test molecules r²SCAN's 2p shifts of Al, Si, P and S were on average 6 to 7% larger than all-electron PySCF's, by up to 0.6 eV, and some metals' were off by as large a share or more. A small shift whose initial- and final-state parts nearly cancel can be off by a larger one. A member with unlike atoms of an element gives the sort that its note names. Unless the quantity names an element, that atom can be of another element from one member to the next, as the one that binds comes first. Outside metals each face has its own zero, its vacuum level, so a change of binding energy between faces includes that of their potentials, and spectra wouldn't show it as it stands. Members can differ in their site and coverage, and their own records have the known errors."], "members": [{"member": "α-cristobalite SiO₂(101) with 4.9 single silanols per nm²", "note": "3d5/2 of Mo in MoCl5, bonded to 5 Cl, and to O of the surface; its own record has a doubt; its sort is unchecked against measurements", "r²SCAN": 238.26, "HSE06": 239.01}, {"member": "amorphous SiO₂ with 4.1 OH per nm²", "note": "3d5/2 of Mo in MoCl5, bonded to 5 Cl, and to O of the surface; its own record has a doubt; its sort is unchecked against measurements", "r²SCAN": 238.51, "HSE06": 239.26}], "agreement": {"margin": 0.1, "HSE06 against r²SCAN": {"on_each_member's_sign": {"agree": 2, "disagree": 0}, "on_each_pair's_order": {"agree": 1, "disagree": 0}, "mean_difference": 0.75, "mean_absolute_difference_as_percent_of_the_mean_size": 0.3, "mean_absolute_difference_in_changes_between_members_as_percent_of_their_mean_size": 0.0}}}, {"quantity": "Cl 2p3/2 binding energy from the clean face's vacuum level, in eV", "methods_and_checks": ["Plane-wave PAW DFT in VASP 6.6.1, as the difference of total energies with and without a core hole, corrected on a surface for the hole's periodic images. Each functional takes the same structure, which r²SCAN+rVV10 in our DFT code relaxed, mostly from a learned potential's proposal. Each element's binding energies are tied to one measured line, so the functionals' agreement on their size shows little, and it's their changes between members that test them. The runs have a frozen core, and on our test molecules r²SCAN's 2p shifts of Al, Si, P and S were on average 6 to 7% larger than all-electron PySCF's, by up to 0.6 eV, and some metals' were off by as large a share or more. A small shift whose initial- and final-state parts nearly cancel can be off by a larger one. A member with unlike atoms of an element gives the sort that its note names. Unless the quantity names an element, that atom can be of another element from one member to the next, as the one that binds comes first. Outside metals each face has its own zero, its vacuum level, so a change of binding energy between faces includes that of their potentials, and spectra wouldn't show it as it stands. Members can differ in their site and coverage, and their own records have the known errors."], "members": [{"member": "α-cristobalite SiO₂(101) with 4.9 single silanols per nm²", "note": "2p3/2 of Cl in MoCl5, bonded to Mo; the mean of 4 at 204.51 and 1 at 205.21 in r²SCAN; its sort is unchecked against measurements", "r²SCAN": 204.65, "HSE06": 204.69}, {"member": "amorphous SiO₂ with 4.1 OH per nm²", "note": "2p3/2 of Cl in MoCl5, bonded to Mo; its sort is unchecked against measurements", "r²SCAN": 204.9, "HSE06": 204.94}], "agreement": {"margin": 0.1, "HSE06 against r²SCAN": {"on_each_member's_sign": {"agree": 2, "disagree": 0}, "on_each_pair's_order": {"agree": 1, "disagree": 0}, "mean_difference": 0.04, "mean_absolute_difference_as_percent_of_the_mean_size": 0.0, "mean_absolute_difference_in_changes_between_members_as_percent_of_their_mean_size": 0.0}}}, {"quantity": "shift from the substrate's own line, of a surface atom that the species has changed, in eV", "methods_and_checks": ["Plane-wave PAW DFT in VASP 6.6.1, as the difference of total energies with and without a core hole, corrected on a surface for the hole's periodic images. Each functional takes the same structure, which r²SCAN+rVV10 in our DFT code relaxed, mostly from a learned potential's proposal. Each element's binding energies are tied to one measured line, so the functionals' agreement on their size shows little, and it's their changes between members that test them. The runs have a frozen core, and on our test molecules r²SCAN's 2p shifts of Al, Si, P and S were on average 6 to 7% larger than all-electron PySCF's, by up to 0.6 eV, and some metals' were off by as large a share or more. A small shift whose initial- and final-state parts nearly cancel can be off by a larger one. A member with unlike atoms of an element gives the sort that its note names. Unless the quantity names an element, that atom can be of another element from one member to the next, as the one that binds comes first. Outside metals each face has its own zero, its vacuum level, so a change of binding energy between faces includes that of their potentials, and spectra wouldn't show it as it stands. Members can differ in their site and coverage, and their own records have the known errors."], "members": [{"member": "α-cristobalite SiO₂(101) with 4.9 single silanols per nm²", "note": "1s of surface O bonded to H and Si, and to Mo of the species; its sort is unchecked against measurements", "r²SCAN": 1.25, "HSE06": 1.29}, {"member": "amorphous SiO₂ with 4.1 OH per nm²", "note": "1s of surface O bonded to H and Si, and to Mo of the species; its sort is unchecked against measurements", "r²SCAN": 0.57, "HSE06": 0.65}], "agreement": {"margin": 0.1, "HSE06 against r²SCAN": {"on_each_member's_sign": {"agree": 2, "disagree": 0}, "on_each_pair's_order": {"agree": 1, "disagree": 0}, "mean_difference": 0.06, "mean_absolute_difference_as_percent_of_the_mean_size": 6.6, "mean_absolute_difference_in_changes_between_members_as_percent_of_their_mean_size": 5.9}}}]}